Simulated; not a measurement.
{"material": "amorphous MgAl₂O₄", "defect": "interstitial Li", "method": "These results are calculated by density functional theory, in the hybrid HSE06 unless a key names another functional. The film is modelled by 6 periodic cells, with no surface, which were chosen from 8 for a low energy and a wide gap. First the learned potential PET-MAD-S 1.6 quenched them from the melt at about 60 K/ps, with springs to keep hot anions from pairing. r²SCAN then aged each by keeping whichever of over 100 local disturbances lowered it, and r²SCAN+rVV10 relaxed it to zero stress. Plain r²SCAN then relaxed its atoms once more. Each site is a random hollow of a cell. The film only relaxes about the defect, and isn't melted or annealed with it, so an impurity that was there during growth may be bonded otherwise. The search can move the defect by a bond or more, and to another place at each charge. Our plane-wave PAW DFT code relaxed each charge at fixed volume and spin, first in r²SCAN (500 eV) from distorted starts and from the neighbouring charges' structures, and then in HSE06 (450 eV) from the best of those, at the k-point (¼, ¼, ¼), with Γ too for the band edges. Spin–orbit coupling and zero-point motion are left out. Charged cells have Kumagai and Oba's correction, and vertical levels that of Gake et al., both in our own code, with the film's dielectric constants from perturbation theory in r²SCAN, at Γ in one to three of its cells.", "known_error": "In our tests, mostly on vacancies, H and main-group guests in oxides and nitrides, a site's thermodynamic level in HSE06 moved by 0.05 eV in VASP at the same structures (root mean square), by 0.2 in a cell four times as large, and by 0.2 with 60% more starts, which moved a mean of six sites by 0.1. Most hardly moved, and a few by 1 eV or more. Those starts moved HSE06's vertical levels by 0.4 eV, and formation energies in both HSE06 and r²SCAN by 0.2, apart from two sites in Si₃N₄. Where we compared them, HSE06's gaps of such cells lay from about 1.5 eV under measured ones (SiO₂ and AlN) to about 1 over (Nb₂O₅), so whether a level near an edge is in a real film's gap isn't settled.", "check_against_measurements": "In HSE06, eleven vertical levels in amorphous oxides were 0.9 eV from measured absorption, photoemission and detrapping energies (root mean square), which misses our bar of 0.6, though an absorption also has the attraction that these leave out. The error in a change was 1.2 eV, against 2.1 for predicting none. HSE06's thermodynamic levels in two silicate glasses failed against redox potentials in melts: under 80% of pairs were in order, and changes were worse than predicting none. A melt compensates each charge and these cells don't, and the errors follow the defect's charge, by about 1 eV for each unit.", "definitions": "A level is the Fermi level at which two relaxed charges are equal in energy, whatever barrier lies between them. A vertical level keeps the atoms of its first charge, and has no attraction between electron and hole. Each method's edges are its own highest filled and lowest empty levels of the same cell with nothing added. They can be tail states, and they and the film's own traps can lie on the miscoordinated atoms that a fast quench leaves. U is the level at which a charge gains an electron less that at which it loses one. It is given only at sites where every carrier is on or beside the defect, and the spin on the Li changes in both steps with no bond between anions made or broken, so its mean needn't be the difference of the mean levels. A carrier counts as spread if under about half of it lies in a sphere of 15 atoms' volume. So small a cell can't hold a shallow, hydrogen-like state. A state with no unpaired electron is spin-restricted. Each method has its own state of each charge, which is the lowest that it found, except that one with a spread carrier has to be 0.7 eV lower to count, and one with a carrier trapped elsewhere 0.5 eV. Charges that weren't tried can be lower, as the film itself can trap further carriers. A bond is any contact within 0.45 Å of the covalent radii's sum that no third atom bridges at over 80°. Formation energies have the Fermi level at the method's own valence edge, and exchange atoms with bcc Li. They leave out what the glass itself gained, where undoing the defect shows a gain. If the Li held all the change, its formal valence would be the charge. An atom's spin or share is that in its Voronoi cell.", "charges_tried": ["+1", "0"], "site": "6 of 6", "place_angstrom": [6.02, 1.87, 10.22], "the_host_cells_atoms_by_number_of_bonds_in_r2scan": {"Al": {"4": 23, "5": 6, "6": 1}, "Mg": {"4": 3, "5": 10, "6": 2}, "O": {"2": 1, "3": 36, "4": 23}}, "structure_before_relaxing_made_from_the_r2scan_host": {"lattice_angstrom": [[10.777, 0.455, 0.009], [0.46, 10.719, 0.26], [0.009, 0.255, 10.437]], "positions_angstrom": {"Al1": [5.58, 5.84, 9.17], "Al2": [3.42, 5.68, 2.55], "Al3": [3.19, 7.6, 10.4], "Al4": [10.91, 7.43, 4.45], "Al5": [8.45, 6.9, 9.33], "Al6": [9.54, 1.16, 0.2], "Al7": [2.92, 4.73, 9.94], "Al8": [7.82, 10.44, 2.09], "Al9": [3.44, 0.63, 5.79], "Al10": [1.06, 5.34, 6.93], "Al11": [5.1, 0.59, 8.4], "Al12": [5.46, 10.96, 3.28], "Al13": [1.21, 2.28, 7.05], "Al14": [6.69, 5.85, 2.71], "Al15": [5.14, 2.85, 4.36], "Al16": [1.05, 9.65, 5.52], "Al17": [4.01, 3.77, 7.15], "Al18": [10.53, 1.83, 4.26], "Al19": [8.96, 7.82, 1.98], "Al20": [1.14, 8.8, 1.33], "Al21": [8.56, 9.92, 9.48], "Al22": [2.88, 5.2, 4.97], "Al23": [10.39, 8.37, 7.39], "Al24": [2.62, 1.91, 9.52], "Al25": [9.21, 4.4, 7.42], "Al26": [1.63, 0.43, 1.91], "Al27": [6.62, 8.29, 3.85], "Al28": [11.25, 3.87, 10.9], "Al29": [7.09, 1.99, 6.51], "Al30": [5.28, 3.91, 1.31], "Mg31": [6.42, 8.4, 0.44], "Mg32": [6.76, 9.64, 7.0], "Mg33": [8.61, 10.13, 4.85], "Mg34": [3.24, 8.6, 4.04], "Mg35": [9.54, 4.7, 3.35], "Mg36": [6.44, 4.97, 5.8], "Mg37": [7.59, 2.41, 3.0], "Mg38": [1.14, 10.15, 9.04], "Mg39": [9.51, 1.0, 7.07], "Mg40": [8.37, 6.99, 5.31], "Mg41": [8.75, 4.52, 0.59], "Mg42": [4.3, 10.02, 1.06], "Mg43": [0.45, 5.89, 0.9], "Mg44": [6.89, 3.56, 8.7], "Mg45": [2.75, 2.63, 2.42], "O46": [10.46, 10.87, 4.7], "O47": [2.54, 9.39, 2.22], "O48": [1.3, 1.29, 8.51], "O49": [1.77, 8.66, 10.11], "O50": [1.33, 8.23, 4.53], "O51": [3.48, 6.61, 4.06], "O52": [3.31, 3.4, 8.81], "O53": [2.79, 4.26, 3.44], "O54": [5.02, 10.57, 7.17], "O55": [6.17, 4.46, 10.26], "O56": [7.74, 4.51, 2.29], "O57": [11.22, 9.96, 7.28], "O58": [10.61, 4.61, 1.73], "O59": [6.79, 0.56, 3.42], "O60": [9.0, 8.45, 8.53], "O61": [0.23, 3.79, 7.29], "O62": [2.77, 5.04, 6.8], "O63": [7.05, 7.43, 2.1], "O64": [9.5, 6.68, 3.57], "O65": [8.37, 9.09, 3.19], "O66": [1.2, 4.74, 10.0], "O67": [4.53, 8.32, 0.25], "O68": [2.71, 10.2, 5.5], "O69": [9.26, 2.89, 3.88], "O70": [8.2, 11.1, 6.63], "O71": [6.72, 2.97, 5.14], "O72": [2.91, 2.23, 6.52], "O73": [7.25, 8.64, 5.49], "O74": [3.59, 3.76, 0.94], "O75": [3.87, 0.73, 9.61], "O76": [3.85, 6.18, 9.47], "O77": [6.9, 10.19, 9.01], "O78": [8.41, 9.19, 0.7], "O79": [9.37, 0.44, 9.09], "O80": [1.0, 5.57, 5.15], "O81": [8.39, 5.31, 6.21], "O82": [0.62, 10.52, 1.11], "O83": [8.37, 2.8, 7.48], "O84": [9.88, 8.12, 5.76], "O85": [5.13, 9.24, 3.8], "O86": [0.14, 1.45, 6.0], "O87": [4.4, 1.28, 4.47], "O88": [6.14, 10.24, 1.61], "O89": [1.12, 1.51, 3.17], "O90": [9.79, 3.11, 10.33], "O91": [4.51, 4.16, 5.38], "O92": [5.55, 2.85, 2.65], "O93": [8.17, 1.18, 1.26], "O94": [6.62, 6.41, 4.37], "O95": [2.45, 6.37, 1.26], "O96": [9.14, 6.56, 0.51], "O97": [6.7, 7.16, 9.39], "O98": [1.72, 1.91, 0.62], "O99": [0.48, 6.57, 7.94], "O100": [3.46, 0.77, 2.1], "O101": [5.12, 5.5, 2.06], "O102": [5.79, 2.13, 7.78], "O103": [8.58, 5.16, 8.91], "O104": [5.59, 4.83, 7.69], "O105": [10.78, 8.09, 1.86], "Li106": [6.02, 1.87, 10.22]}}, "gap_in_hse06_ev": 5.0, "gap_in_r2scan_ev": 3.91, "levels": [{"charges": "+1/0", "above_valence_edge_in_hse06_ev": 4.51, "below_conduction_edge_in_hse06_ev": 0.5, "above_valence_edge_in_r2scan_ev": 3.56}], "states_in_hse06": [{"charge": "+1", "unpaired_electrons": 0, "lowest_of_the_charges_tried_at_fermi_levels": "below 4.51 eV", "formation_energy_in_r2scan_ev": -3.57, "correction_included_in_hse06_ev": 0.26, "bonds_of_the_added_Li": "O at 1.84, O at 1.88, O at 1.89 Å", "unpaired_electrons_tried_in_either_method": [0], "starts": {"HSE06": 2, "r²SCAN": 7}, "largest_force_ev_per_angstrom": 0.006, "relaxed_positions_of_atoms_that_moved_over_0.15_angstrom": {"Mg34": [3.18, 8.6, 4.19], "Mg42": [4.34, 9.61, 1.65], "O74": [3.71, 3.6, 0.89], "O75": [3.98, 0.87, 9.67], "O85": [5.1, 9.24, 3.63], "O88": [6.15, 10.47, 1.61], "Li106": [4.74, 1.52, 11.22]}}, {"charge": "0", "unpaired_electrons": 1, "carriers": "on or beside the defect", "lowest_of_the_charges_tried_at_fermi_levels": "above 4.51 eV", "formation_energy_in_r2scan_ev": 0.0, "bonds_of_the_added_Li": "O at 1.90, O at 1.99, O at 2.06, Al at 2.74 Å", "atoms_with_most_spin": [{"atom": "Mg44", "spin": 0.29, "from_the_added_atom_angstrom": 3.3, "bonds": "O at 1.99, O at 2.07, O at 2.14, O at 2.15 Å"}, {"atom": "Li106", "spin": 0.2}], "unpaired_electrons_tried_in_either_method": [1], "starts": {"HSE06": 2, "r²SCAN": 12}, "largest_force_ev_per_angstrom": 0.016, "relaxed_positions_of_atoms_that_moved_over_0.15_angstrom": {"Mg42": [4.26, 9.85, 1.21], "Mg44": [6.66, 3.3, 8.84], "O55": [6.3, 4.63, 10.28], "O74": [3.72, 3.67, 0.87], "O93": [8.29, 1.14, 1.39], "O102": [5.58, 2.16, 7.5], "O103": [8.74, 5.26, 8.93], "Li106": [4.98, 1.57, 11.15]}}]}